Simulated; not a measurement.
{"formula": "AuGaO2", "space_group": "R-3m", "property": "phonon spectrum", "method": {"name": "harmonic phonons by finite displacements in r²SCAN", "program": "The DFT code for the forces and phonopy 4.13 for the interpolation, with our own scripts for the force constants and sums", "known_error": "In our tests of r²SCAN on insulators without moments, the highest optical frequency at Γ, without any longitudinal shift, was typically 1.3% from the measured one (91 crystals) and the entropy at 298 K 1.2% (62), with nine in ten within about 6 and 4%, but one soft polar mode was 30% too low."}, "notes": ["The force constants are from frozen waves at 8 distinct wavevectors, on a superlattice that is at least 12 Å across.", "The sums over the modes are given whether or not the crystal survives to each temperature, and leave out anharmonicity and thermal expansion.", "An instability between the calculated wavevectors could be missed, as could a weak one to a uniform strain.", "The Debye temperature is that of a Debye spectrum with the same mean frequency, and can lie far from the usual one, which rests on the sound waves.", "The dispersion's lines are in the reciprocal axes of the conventional cell, and run from Γ up to the wave that doubles the primitive cell. A point with * is interpolated, which is least sure for the lowest branches, and can make a real mode imaginary. Without the LO–TO splitting, its longitudinal modes may be too low at ζ = 0, and any interpolated point is less sure.", "Wavevectors q are in the reciprocal axes of the conventional cell.", "The values leave out spin–orbit coupling."], "caution": "Some of these results are doubtful; see the notes after them.", "structure": {"cell": {"a": 3.003, "c": 18.48}, "sites": [["Au", "3a", 0, 0, 0], ["Ga", "3b", 0, 0, 0.5], ["O", "6c", 0, 0, 0.1132]], "relaxed_in": "r²SCAN", "starting_structure": "a calculated one from the Open Quantum Materials Database"}, "values": {"has_imaginary_modes": false, "highest_frequency_cm-1": 710, "optical_frequencies_at_gamma_cm-1": [100, 100, 268, 367, 367, 383, 383, 535, 679], "frequencies_at_zone_boundary_cm-1": {"q = (0, 0, 3/2)": [48, 48, 59, 59, 146, 214, 363, 363, 389, 389, 658, 710], "q = (1/2, 0, 1/2)": [73, 119, 127, 158, 183, 343, 370, 448, 450, 486, 601, 609], "q = (0, 1/2, 1)": [77, 105, 121, 168, 186, 339, 346, 437, 464, 481, 583, 638]}, "dispersion_cm-1": {"(ζ, 0, 0)": {"ζ = 0": [0, 0, 0, 100, 100, 268, 367, 367, 383, 383, 535, 679], "ζ = 3/8*": [70, 94, 112, 177, 186, 313, 360, 444, 446, 495, 591, 622], "ζ = 3/4": [63, 85, 114, 138, 207, 238, 363, 414, 424, 477, 558, 672], "ζ = 9/8*": [54, 62, 91, 112, 142, 228, 349, 403, 408, 424, 592, 696], "ζ = 3/2": [77, 105, 121, 168, 186, 339, 346, 437, 464, 481, 583, 638]}, "(ζ, ζ, 0)": {"ζ = 0": [0, 0, 0, 100, 100, 268, 367, 367, 383, 383, 535, 679], "ζ = 1/6*": [64, 67, 96, 168, 218, 255, 394, 397, 432, 517, 563, 632], "ζ = 1/4": [83, 103, 109, 169, 237, 304, 413, 422, 441, 521, 592, 608], "ζ = 1/3*": [98, 101, 119, 157, 283, 284, 414, 425, 450, 528, 585, 613], "ζ = 1/2": [77, 105, 121, 168, 186, 339, 346, 437, 464, 481, 583, 638]}, "(0, 0, ζ)": {"ζ = 0": [0, 0, 0, 100, 100, 268, 367, 367, 383, 383, 535, 679], "ζ = 3/8*": [12, 12, 50, 96, 96, 261, 367, 367, 384, 384, 553, 686], "ζ = 3/4*": [24, 24, 85, 85, 94, 244, 365, 365, 386, 386, 595, 700], "ζ = 9/8*": [37, 37, 71, 71, 130, 225, 363, 363, 388, 388, 638, 709], "ζ = 3/2": [48, 48, 59, 59, 146, 214, 363, 363, 389, 389, 658, 710]}}, "density_of_states": {"bin_width_cm-1": 40, "percent_of_modes": [1, 9, 15, 5, 8, 5, 3, 3, 4, 7, 12, 6, 6, 3, 6, 4, 3, 1]}, "mean_frequency_cm-1": 321, "mean_frequency_by_element_cm-1": {"Au": 105, "Ga": 232, "O": 474}, "debye_temperature_of_the_mean_frequency_K": 617, "widest_gap_cm-1": 7, "branch_groups": [{"branches": 10, "range_cm-1": [0, 528], "kinetic_energy_percent": {"O": 41, "Au": 30, "Ga": 30}}, {"branches": 2, "range_cm-1": [535, 710], "kinetic_energy_percent": {"O": 97}}], "zero_point_energy_meV_per_atom": 59.8, "vibrational_free_energy_meV_per_atom": {"50 K": 59, "100 K": 57, "200 K": 45, "298 K": 26, "600 K": -72, "1000 K": -258}, "vibrational_entropy_J_per_K_mol_atoms": {"50 K": 2.3, "100 K": 6.9, "200 K": 15.6, "298 K": 22.8, "600 K": 38.1, "1000 K": 50.4}, "isochoric_heat_capacity_J_per_K_mol_atoms": {"50 K": 4.5, "100 K": 9.2, "200 K": 16.1, "298 K": 19.8, "600 K": 23.4, "1000 K": 24.4}, "isochoric_specific_heat_at_298_K_J_per_g_K": 0.265, "mean_on_site_force_constant_N_per_m": {"Au": 176, "Ga": 262, "O": 226}, "rms_displacement_along_one_axis_at_298_K_Å": {"Au": 0.076, "Ga": 0.067, "O": 0.072}, "rms_displacement_along_one_axis_at_0_K_Å": {"Au": 0.031, "Ga": 0.036, "O": 0.05}, "rms_displacement_by_axis_at_298_K_Å": {"Au": {"c": 0.067, "perpendicular to c": 0.08}, "Ga": {"c": 0.077, "perpendicular to c": 0.061}, "O": {"c": 0.072, "perpendicular to c": 0.072}}}, "ground_state": {"method": "r²SCAN", "program": "dft", "energy_above_hull_meV_per_atom": 3, "magnetic_order": "none"}, "notes_on_the_results": {"notes": ["With so small a gap the electrons are smeared by 0.15 eV, as a metal's are, which can put some of them across it.", "The band gap in r²SCAN is too small for Born charges, so the LO–TO splitting is left out near Γ, and the top of each band of modes may be too low. So may the highest frequency, and any gap between the bands may be too wide or not be real.", "The zone's boundary is listed only where a wave doubles the cell. The softest mode there has 71% of its kinetic energy on Ga and 29% on O, and moves the atoms mostly perpendicular to c.", "The remaining notes are on the crystal's structure and ground state.", "In r²SCAN, a gap as narrow as this crystal's is often half the real one, or less."]}, "run_times": {"this_property": ["r²SCAN single point (4 atoms, 3,200 k-points): 12 s on 4 vCPUs (AMD EPYC).", "r²SCAN single point, 33 runs: from 16 s (4 atoms, 3,200 k-points) to 68 s (16 atoms, 800 k-points) on 16 vCPUs (AMD EPYC), summing to 21 min.", "phonopy, phonon spectrum and thermal properties from given force constants (4 atoms): 1 s on 4 vCPUs (AMD EPYC).", "phonopy, phonon density of states from given force constants (4 atoms): 1 s on 4 vCPUs (AMD EPYC).", "phonopy, phonon dispersion from given force constants (4 atoms): 2 s on 4 vCPUs (AMD EPYC).", "Together these used 5.7 vCPU-hours."]}}